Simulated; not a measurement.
{"formula": "Ba4SrZn", "space_group": "P4/mmm", "property": "relaxed structure and formation energy", "method": {"name": "r²SCAN", "program": "dft", "known_error": "On alloys and other crystals with few anions or none in our tests, it missed measured formation enthalpies by 0.05 eV per atom and volumes by 1.5% on average. Its competing phases and elements may have used any of our builds. Put on one zero, their energies agreed within 0.13 meV per atom in nine of ten, but about one magnetic run in fifty ended in another state."}, "notes": ["A learned potential took the relaxation's first steps, and DFT finished it. No distortion of lower symmetry was looked for, except any that an order of spins or orbitals brings, so the crystal may be unstable against one.", "The hull is built from a list of measured and predicted phases of these elements, in the same method. Most of those were relaxed by a learned potential and then loosely by DFT, which in a few left the potential's cell as it was.", "The states at the Fermi level are averaged over about 0.1 eV.", "A label such as Ba1 counts that element's sites, in the structure's order.", "The formation energy is relative to bcc Ba, fcc Sr (ferromagnetic in r²SCAN, unlike the real metal; the moments lower that metal by about 8 meV per Sr atom) and hcp Zn.", "Our list of phases has no other structure of this formula, so none was compared.", "r²SCAN can give a metal moments that are too large, or that the real one lacks, and can choose the wrong order."], "caution": "Some of these results are doubtful; see the notes after them.", "structure": {"cell": {"a": 4.217, "c": 18.087}, "sites": [["Ba", "2g", 0, 0, 0.395], ["Ba", "2h", 0.5, 0.5, 0.1896], ["Sr", "1a", 0, 0, 0], ["Zn", "1d", 0.5, 0.5, 0.5]], "relaxed_in": "r²SCAN", "before_relaxation": {"source": "a calculated one from the Alexandria database", "space_group": "P4/mmm", "cell": {"a": 4.247, "c": 17.422}, "sites": [["Ba", "2g", 0, 0, 0.3897], ["Ba", "2h", 0.5, 0.5, 0.1882], ["Sr", "1a", 0, 0, 0], ["Zn", "1d", 0.5, 0.5, 0.5]]}}, "values": {"formation_energy_eV_per_atom": -0.077, "energy_above_hull_meV_per_atom": 7, "cohesive_energy_eV_per_atom": 1.98, "band_gap_eV": 0.0, "states_at_fermi_level_per_eV_per_atom": 0.62, "unenhanced_sommerfeld_coefficient_mJ_per_K2_per_mol_of_atoms": 1.46, "density_g_per_cm3": 3.63, "volume_Å3_per_atom": 53.6, "magnetic_order": "antiferromagnetic", "kind_of_order_is_decided_in_this_method": true, "net_moment_μB_per_formula_unit": 0.0, "dimensions_of_bonding": 3, "is_polar": false, "nearest_neighbours_Å": {"Ba–Zn": 3.53, "Ba–Ba": 3.8, "Sr–Sr": 4.22}, "neighbours": {"Ba1": "4 Zn at 3.53 Å and 9 Ba (1 at 3.80, 4 at 4.22 and 4 at 4.76 Å)", "Ba2": "8 Ba (4 at 4.22 and 4 at 4.76 Å) and 4 Sr at 4.54 Å [cuboctahedron]", "Sr": "4 Sr at 4.22 Å and 8 Ba at 4.54 Å [cuboctahedron]", "Zn": "8 Ba at 3.53 Å [cube]"}, "lowest_mixture_of_other_formulas": [{"formula": "Ba2Zn", "space_group": "I4/mmm", "share_of_atoms": 0.5, "formation_energy_eV_per_atom": -0.149, "structure_is_from": "the Materials Project"}, {"formula": "Ba13Sr2", "space_group": "P-1", "share_of_atoms": 0.377, "formation_energy_eV_per_atom": -0.022, "structure_is_from": "Alexandria"}, {"formula": "BaSr17", "space_group": "C2/m", "share_of_atoms": 0.123, "formation_energy_eV_per_atom": -0.006, "structure_is_by_analogy": true}], "energy_above_that_mixture_meV_per_atom": 7}, "notes_on_the_results": {"notes": ["The relaxed crystal is itself among the listed phases, one from Alexandria.", "Relaxing the crystal in its magnetic order failed or led to another order, so its structure is not its own minimum."]}, "run_times": {"relaxation_and_ground_state": ["The learned potential PET-MAD, first guess at the structure, which DFT may not use (6 atoms): 20 s on 4 vCPUs (AMD EPYC).", "r²SCAN single point, 12 runs: from 8 s (6 atoms, 98 k-points, light settings) to 59 s (12 atoms, 50 k-points, spin-polarised, light settings) on 4 vCPUs (AMD EPYC), summing to 5.2 min.", "r²SCAN single point (12 atoms, 64 k-points, spin-polarised, light settings): 19 s on 16 vCPUs (AMD EPYC).", "r²SCAN relaxation, 6 runs: from 12 s (6 atoms, 288 k-points, 4 steps) to 26 s (12 atoms, 81 k-points, spin-polarised, 5 steps) on 16 vCPUs (AMD EPYC), summing to 2.1 min.", "r²SCAN relaxation (6 atoms, 128 k-points, 5 steps): 20 s on 4 vCPUs (AMD EPYC).", "r²SCAN relaxation, 3 runs: from 1.8 min (6 atoms, 128 k-points, 8 steps) to 4.4 min (12 atoms, 81 k-points, spin-polarised, 6 steps) on 16 vCPUs (AMD EPYC), summing to 8.5 min.", "r²SCAN single point (12 atoms, 144 k-points, spin-polarised): 2.3 min on 16 vCPUs (AMD EPYC).", "r²SCAN single point with band energies (12 atoms, 144 k-points, bands at 69 k-points, spin-polarised): 48 s on 16 vCPUs (AMD EPYC).", "Together these used 4.1 vCPU-hours."]}}